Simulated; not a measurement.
{"formula": "Mg4RhCu3", "space_group": "P4/mmm", "property": "optical response and colour of a metal", "method": {"name": "r²SCAN", "program": "dft", "known_error": "In our tests on 21 metals, its reflectance near 633 nm missed the measured one by 4 percentage points in the median, but by 19 to 28 in copper, TiN and AuAl₂, and in an earlier test by 38 in VN."}, "notes": ["The spectrum is that of independent particles, without local fields or spin–orbit coupling. The free electrons' damping isn't calculated, but taken as 0.1 eV. The transitions between bands are smeared by 0.1 eV, and their lifetimes, which would smooth peaks and dips, are left out.", "A reflectance is a flat surface's at normal incidence, and the colour is that of its mirror reflection in daylight. They and ε are means over polarisations. The film is free-standing and has that mean ε, and the sunlight is AM1.5G. The sphere is far smaller than the wavelength, and a value for a range is a mean over photon energy. The dip is the lowest clear local minimum from 390 to 750 nm, and its place is only rough.", "r²SCAN puts the filled d bands of Cu too high, so any transitions from them begin too low, in a true metal by some tenths of an eV.", "The lowest plasmon is taken as the first energy at which ε₁ rises through zero with an ε₂ under 2, or under 5 if that zero is sharp. The strongest peak of energy loss can lie far higher. Over 8 eV ε₁ often grazes zero, so the plasmon can be many eV wide, and another zero could have counted. Its energy hasn't been tested against measurement."], "values": {"unscreened_plasma_energy_of_free_electrons_eV": 6.54, "least_unscreened_plasma_energy_over_polarisations_eV": 6.22, "polarisation_of_plasmon_and_onset": "none, as they are those of the mean ε", "lowest_plasmon_eV": 14.1, "interband_onset_eV": null, "reflectance_percent": {"450 nm": 65, "550 nm": 64, "633 nm": 65, "650 nm": 67}, "permittivity_at_633_nm": {"ε1": -9.6, "ε2": 12}, "dip_in_reflectance": {"wavelength_nm": 570, "reflectance_percent": 62}, "interband_ε2": {"0.5 eV": 106, "0.75 eV": 42, "1 eV": 27, "1.25 eV": 13, "1.5 eV": 9.6, "2 eV": 12, "3 eV": 7.8, "5 eV": 3.9}, "plasmonic_quality_−ε1/ε2_at_633_nm": 0.78, "colour_CIELAB": {"L*": 84, "a*": -1, "b*": 0, "C*": 1}, "sunlight_absorbed_by_an_opaque_piece_percent": 24, "daylight_through_a_10_nm_film_percent": 29, "width_of_hyperbolic_range_eV": 0.0, "absorption_of_a_small_sphere_in_water_um2_per_um3": {"400 to 700 nm": 20, "700 to 1350 nm": 3.1}, "mean_interband_ε2_from_800_to_2500_nm": 32}, "structure": {"cell": {"a": 4.4, "c": 6.21}, "sites": [["Mg", "4i", 0, 0.5, 0.2473], ["Rh", "1a", 0, 0, 0], ["Cu", "1b", 0, 0, 0.5], ["Cu", "1c", 0.5, 0.5, 0], ["Cu", "1d", 0.5, 0.5, 0.5]], "relaxed_in": "r²SCAN", "starting_structure": "a calculated one from the Alexandria database"}, "ground_state": {"method": "r²SCAN", "program": "dft", "energy_above_hull_meV_per_atom": 59, "magnetic_order": "none"}, "notes_on_the_results": {"notes": ["The free electrons' plasma energy is 6.54 eV (6.7 across c and 6.2 along c). With the transitions between bands, the lowest plasmon lies at 14.10 eV, where the mean ε₁ rises through zero and ε₂, with the free electrons' part, is 0.72.", "Up to 8 eV, the mean ε₂ of the transitions between bands has a local peak of 14 at 2.2 eV. It is already over 1 at 0.3 eV, the lowest energy that is looked at, so no onset is given. A clear window, in which it stays under 1 just above the plasmon, is looked for only where the plasmon lies under 5 eV.", "The absorption of a small sphere of it in water has no strong, clear peak between 0.5 and 5 eV, but rises to 122 μm² per μm³ by 5 eV. The sphere's plasmon needs ε₁ near −3.5 and a small ε₂."]}, "run_times": {"this_property": ["r²SCAN single point with independent-particle optics (8 atoms, 490 k-points, 245-point k-mesh for the optics, 103 bands, k·p interpolation between the k-points): 59 s on 4 vCPUs (AMD EPYC)."]}}